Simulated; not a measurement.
{"formula": "FeNi3Zn2", "space_group": "P4/mmm", "property": "magnetocrystalline anisotropy and orbital moments", "method": {"name": "r²SCAN with spin–orbit coupling, in the projected form, by second variation, summed by tetrahedra", "program": "dft", "known_error": "On 20 ferromagnetic metals in our tests, given their measured structures and orders, it had the measured easy direction for 16 and the anisotropy constant within a factor of two for 10, but another order can reverse its sign. r²SCAN has no unique form for spins that can tilt. On 60 random magnets with small cells, in the DFT code but with smearing, older PAW data and coarser k-meshes, the spin–orbit part in its multicollinear form, which we trust less, differed from the projected form's by a median of 21%, and had the other sign for 6. In the projected form, second variation came within 10% of self-consistent runs for 56 of the 58 of those that had both."}, "notes": ["These values belong to the calculated collinear order, which may well not be the real one, and another order would have others.", "The anisotropy is for 0 K, and includes the dipolar energy. We haven't tested the orbital moments against measurements.", "The remaining notes are on the crystal's structure and ground state.", "r²SCAN puts the magnetic metals Cr, Fe and Co too low in energy beside many of their compounds, so one that has been made can seem unstable, most of all where that element is among its competing phases.", "r²SCAN can give a metal moments that are too large, or that the real one lacks, and can choose the wrong order."], "caution": "Some of these results are doubtful; see the notes after them.", "structure": {"cell": {"a": 2.629, "c": 9.979}, "sites": [["Fe", "1a", 0, 0, 0], ["Ni", "1d", 0.5, 0.5, 0.5], ["Ni", "2h", 0.5, 0.5, 0.164], ["Zn", "2g", 0, 0, 0.334]], "relaxed_in": "r²SCAN", "starting_structure": "a calculated one from the Alexandria database"}, "values": {"anisotropy_constant_MJ_per_m3": -0.44, "anisotropy_energy_meV_per_magnetic_atom": -0.063, "easy_plane_at_right_angles_to": "c", "direction_is_clear_of_the_k_point_error": true, "orbital_moments_μB": {"spins along c": {"Fe": 0.06, "Ni2": 0.037}, "spins along a": {"Fe": 0.049, "Ni2": 0.034}}}, "ground_state": {"method": "r²SCAN", "program": "dft", "energy_above_hull_meV_per_atom": 23, "magnetic_order": "antiferromagnetic", "kind_of_order_is_decided_in_this_method": false}, "notes_on_the_results": {"notes": ["In the calculated order, spins are parallel out to 6.19 Å, and opposed in all of the Ni2–Ni2 pairs at 6.71 Å and in none at 6.73 Å. An element's sites are numbered as they come in the structure. The real crystal's pattern can be another.", "Spin–orbit coupling is added to the collinear state by second variation. In r²SCAN the spin moments within atomic spheres are Fe ±3.08, Ni2 ±0.56 μB. The magnetic atoms are taken to be those of Fe and Ni2.", "The spins lie in the plane at right angles to c. Along c they cost 0.063 meV per magnetic atom more, so K = −0.44 MJ/m³, to within about 0.01 from the k-points and how they are summed.", "In meV per magnetic atom, the energy along a less that along c is made of +0.012 from spin–orbit coupling in second variation with smearing, −0.003 from removing the smearing and −0.072 from the dipolar fields between the atoms (without a sample's shape). Half the change in each element's spin–orbit energy is Fe +0.034, Ni −0.030, Zn +0.006. That splits what two elements cause together equally between them, and would add up to the first part if second order were exact.", "Orbital moments are means over a site's atoms, projected on orthogonalised (Löwdin) atomic orbitals, in second variation, and positive where parallel to the atom's spin.", "The elements' parts nearly cancel, so second variation may be far off a self-consistent result.", "The dipolar part is summed over the spin density of the run without spin–orbit coupling. It leaves out each atom's field on itself, taking an atom to be all the points that lie nearest to it. With touching spheres as the atoms, it would be −0.071 meV per magnetic atom, in place of −0.072.", "In its projected form, r²SCAN sees the spin density only along the direction that is being tested, so a tilt of the spins away from that direction has no exchange field.", "The finest k-mesh has 2,592 points. The directions' energies are summed on it by tetrahedra, which have no smearing but converge more slowly with the k-mesh. The density, the spin and orbital moments and the elements' shares have a Gaussian smearing of 0.1 eV. The PAW data and the cutoff, of 561 eV, are the defaults of the DFT code.", "The remaining notes are on the crystal's structure and ground state.", "The magnetic order is undecided, since the lowest states are too close to rank with confidence."]}, "run_times": {"this_property": ["r²SCAN single point (12 atoms, 324 k-points, spin-polarised): 29 s on 4 vCPUs (Intel Xeon).", "NumPy and SciPy, dipolar sum over the spin density: 6 s on 4 vCPUs (Intel Xeon).", "r²SCAN single point with force-theorem magnetic anisotropy, continued from the converged state, 2 runs (12 atoms, 324 k-points, spin-polarised): 2.1 min and 5.9 min (2,592-point k-mesh for the non-self-consistent bands) on 4 vCPUs (Intel Xeon).", "Together these used 34 vCPU-minutes."]}}